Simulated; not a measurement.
{"formula": "MnPt", "space_group": "P4/mmm", "property": "vacancy", "of": {"defect": "Pt vacancy", "charge": 0}, "method": {"name": "r²SCAN supercell, relaxed in a fixed cell", "program": "dft", "known_error": "In 25 pure metals the vacancy's energy was 0.3 eV from the measured one on average and up to 1.1 eV off; no alloy or metallic compound was checked, and of magnetic compounds only two oxides, whose O vacancies were 0.3 and 0.9 eV too high."}, "notes": ["It is in an antiferromagnetic supercell of 48 atoms that repeats every 9.3 Å.", "In the compound the chemical potential of Pt is at most its element's, and wherever it is lower, the vacancy costs less by as much.", "The values leave out spin–orbit coupling.", "The remaining notes are on the crystal's structure and ground state.", "r²SCAN can give a metal moments that are too large, or that the real one lacks, and can choose the wrong order.", "r²SCAN's large moments on Mn made several metals' volumes over 5% too large in our tests."], "values": {"formation_energy_with_its_atom_put_in_its_element_eV": 2.47, "the_same_with_no_atom_moved_eV": 2.58, "element_as": "fcc Pt (space group Fm-3m)", "change_of_net_moment_muB": 0.0}, "structure": {"cell": {"a": 2.834, "c": 3.659}, "sites": [["Mn", "1a", 0, 0, 0], ["Pt", "1d", 0.5, 0.5, 0.5]], "relaxed_in": "r²SCAN", "starting_structure": "a measured one from the Crystallography Open Database"}, "ground_state": {"method": "r²SCAN", "program": "dft", "energy_above_hull_meV_per_atom": 0, "magnetic_order": "antiferromagnetic"}, "notes_on_the_results": {"notes": ["Relaxing moves the nearest atoms: 8 Mn by 0.05 Å inwards on average; 4 Pt by 0.01 Å outwards on average.", "A learned potential (PET-OMat) gave DFT its first guess, and found no other low minimum by pushing the atoms around this vacancy."]}, "run_times": {"this_property": ["The learned potential PET-OMat, relaxations of a supercell with a vacancy (47 atoms, 1 defect position): 18 s on 16 vCPUs (AMD EPYC).", "r²SCAN relaxation in a fixed cell, 2 runs (3×3×3 k-mesh, spin-polarised, 4 steps): 3.7 min (47 atoms) and 4.0 min (48 atoms) on 16 vCPUs (AMD EPYC).", "r²SCAN single point, 2 runs (4 atoms, spin-polarised): 7 s (324 k-points) and 24 s (2,592 k-points) on 4 vCPUs (AMD EPYC).", "r²SCAN single point (47 atoms, 3×3×3 k-mesh, spin-polarised): 1.8 min on 16 vCPUs (AMD EPYC).", "r²SCAN single point (47 atoms, 216 k-points, spin-polarised): 39 min on 32 vCPUs (Intel Xeon).", "Together these used 23 vCPU-hours.", "Its runs, timed or not, include those on the perfect crystal, but not any shared ones behind its element's energy."]}}